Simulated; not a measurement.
{"step": "Zr(CH3O)(MeCp)* → Zr(MeCp)* + CH3O*", "abbreviations": {"MeCp": "methylcyclopentadienyl, C6H7"}, "face": "ZrSi₂(021)", "about": "Part of a network of reactions for the thermal atomic layer deposition of ZrSi2 on itself. The slab was cut from the crystal at rev-vdW-DF2's lattice (a = 3.698, b = 14.789, c = 3.674 Å), and is 8.9 Å thick, with its lowest 56% of atoms held and Si outermost. In rev-vdW-DF2 it had the lowest surface energy, by only 2.8%, of 36 endings of 9 low-index faces that aren't polar, each in its smallest cell, at chemical potentials midway between those of the film's equilibria with its two neighbouring solids. In rev-vdW-DF2's tests of this slab with Cl, CO and an adatom, a finer k-mesh than the energies' moved an energy of adsorption by up to 0.02 eV (1.3%), a wider cell (where the site was the same) by 0.03 eV (2.3%), and more held layers by 0.10 eV (7.1%), where the percentages are of those energies' mean size. By rev-vdW-DF2's static energies this ending would take up more Si even at the film's Si-poor limit, so a lone fragment here binds to a face that would probably be partly covered.", "method": "Plane-wave PAW DFT in our DFT code. rev-vdW-DF2 made the structures and vibrations, from starts that learned potentials proposed, and r²SCAN+rVV10, optB88-vdW and RPBE are single points on those structures. optB88-vdW is close kin to rev-vdW-DF2, so their agreement shows little, and RPBE has no dispersion, so it binds large fragments too weakly. A star marks what is adsorbed. Each fragment is alone in its cell on a clean face, where a film that grows is crowded and rough. Energies are electronic, with no zero-point energy unless they say so. The slab is Zr18Si36, with its lowest 30 atoms held, in a cell of 0.92 nm² by 27.5 Å, with a dipole correction. Its k-mesh is 2×2 shifted for structures and 3×3 for energies, which are extrapolated from a Gaussian smearing of 0.2 eV. Each energy had a search for lower electronic states. rev-vdW-DF2's also tested for a magnet, and the other methods have spin only where it found one. Wavenumbers are with the slab held still, so by the reduced mass the stretch of a bond to one of its atoms is too low, by up to about half where that atom is much the lighter. Reactants and products are each at their lowest found, and apart, from runs that aren't among those timed here. Atoms count as bonded within 1.22 times the sum of their covalent radii plus 0.1 Å, and hollows of different stacking aren't told apart.", "search": "The learned potential PET-MAD began 18 scans and 40 guesses with the bonds half made, and refined the lowest, which it also tried at 24 other places. Another learned potential climbed from 32 copies of the lowest tops. DFT tried 3 of the lowest paths, and a lower one may exist. Moves between sites and conformers are taken to be faster than the step. One calculator jumped between all these structures, which is the likely cause of any warning on its trajectory's energy.", "known_errors": ["Against 15 barriers of small molecules on Ru, Rh, Ir and NiAl, derived from measurements (three are those of functionals that match molecular beams, one of them RPBE), the mean absolute error was 0.41 eV (46% of the mean size) in rev-vdW-DF2, 0.50 (55%) in r²SCAN+rVV10, 0.35 (39%) in optB88-vdW and 0.16 (18%) in RPBE. On average rev-vdW-DF2 put the 7 from the gas 0.56 eV (77%) too low, the 5 splittings on the surface 0.29 eV (31%) too low and the 3 recombinations 0.28 eV (22%) too high. In rev-vdW-DF2, 29 differences between them of over 0.2 eV (0.87 on average) were 58% off, and 86% had the right sign. So rev-vdW-DF2 missed our pass mark (0.2 eV and 25%, with differences under 50% off and 85% right in sign). RPBE met it. Trends between faces are barely tested. No measured case had a halogen, a precursor or a large ligand, or was on Mo or a silicide.", "In all 26 whole reactions that were checked against tabulated enthalpies (of metal halides, carbonyls and RuO₄), all four methods put the way from the gaseous precursor to the film too far uphill, by a mean 1.6 to 1.9 eV a molecule (47% to 57% of the mean size). Their spread doesn't show this error, and how it's shared among the steps is unknown.", "A random 162 steps were searched again on PET-MAD alone, about three times as hard and from another seed. In rev-vdW-DF2 its top was over 0.1 eV lower (about 14% of a typical barrier) in 24, and that much higher in 11. Only 10 of the lower ones were converged saddles that lead to the products, and those were at most 0.5 eV lower.", "As a test of the program alone, VASP made r²SCAN+rVV10 single points on the same structures for 1099 steps of smaller fragments without spin. Its barriers differed from our DFT code's by a mean 0.004 eV (0.6% of their mean size), and by at most 0.03."], "outcome": "The top is a saddle that was converged on DFT's forces, with a negative curvature along its mode. DFT relaxations from its two sides gave the structures before and after it. Those could stop at 0.05 eV/Å, so either may be a shelf and no true minimum.", "top_above_the_reactants_eV": {"rev-vdW-DF2": 0.69, "r²SCAN+rVV10": 0.7, "optB88-vdW": 0.69, "RPBE": 0.45, "range": "0.25 eV, 40% of their mean size (0.01 eV without RPBE)"}, "reaction_energy_eV": {"rev-vdW-DF2": -0.3, "r²SCAN+rVV10": -0.36, "optB88-vdW": -0.28, "RPBE": -0.42, "range": "0.14 eV, 41% of their mean size (0.08 eV without RPBE)", "signs": "agree"}, "rates": {"about": "By transition-state theory, at kT/h over the highest in free energy of the top and the two sides, with no tunnelling, diffusion or count of equivalent paths. Where two fragments meet, a constant is per site, and is to be multiplied by both coverages. The adsorbate's atoms vibrate harmonically on a rigid slab, with imaginary modes and those under 50 cm⁻¹ raised to that, which understates the entropy of what is loosely bound.", "°C": [200, 300, 400], "forward": {"rev-vdW-DF2_zero_point_change_to_the_top_eV": -0.02, "rev-vdW-DF2_prefactor_over_the_top_at_300_°C_per_s": "1.2e+13", "log10_rate_constant_per_s": {"rev-vdW-DF2": [5.9, 7.2, 8.1], "r²SCAN+rVV10": [5.8, 7.1, 8.0], "optB88-vdW": [6.0, 7.3, 8.2], "RPBE": [8.6, 9.4, 10.0], "range": [2.8, 2.3, 2.0], "range_without_RPBE": [0.2, 0.2, 0.2]}}, "backward": {"rev-vdW-DF2_zero_point_change_to_the_top_eV": -0.02, "rev-vdW-DF2_prefactor_over_the_top_at_300_°C_per_s": "2.3e+12", "log10_rate_constant_per_s": {"rev-vdW-DF2": [2.0, 3.8, 5.1], "r²SCAN+rVV10": [1.3, 3.2, 4.6], "optB88-vdW": [2.3, 4.1, 5.3], "RPBE": [3.3, 4.9, 6.1], "range": [2.0, 1.7, 1.5], "range_without_RPBE": [1.0, 0.9, 0.7]}}}, "in_rev-vdW-DF2": {"apart": {"Zr(CH3O)(MeCp)*": "Zr to 3 Si and 3 Zr; O to 1 Zr", "Zr(MeCp)*": "Zr to 4 Si and 2 Zr", "CH3O*": "O to 1 Si and 1 Zr"}, "along_the_path": {"before": {"eV_against_the_top_on_the_structures_mesh": -0.15, "parting_Zr1–O19_Å": 2.31, "bonded": "Zr to 4 Si and 2 Zr; O to 1 Si"}, "top": {"eV_against_the_top_on_the_structures_mesh": 0.0, "parting_Zr1–O19_Å": 2.96, "bonded": "Zr to 4 Si and 3 Zr; O to 1 Si"}, "after": {"eV_against_the_top_on_the_structures_mesh": -0.24, "parting_Zr1–O19_Å": 3.91, "bonded": "Zr to 4 Si and 3 Zr; O to 1 Si"}}, "at_the_top": {"bonds_to_the_slab_Å": {"Zr1–Si(s)": [2.65, 2.66, 2.98, 3.31], "Zr1–Zr(s)": [3.26, 3.27, 3.85], "O19–Si(s)": [1.72]}, "own_bonds_Å": {"Zr1–C6": 2.55, "C2–C6": 1.5, "Zr1–C7": 2.53, "C6–C7": 1.43, "Zr1–C9": 2.5, "C7–C9": 1.42, "Zr1–C11": 2.46, "C9–C11": 1.42, "Zr1–C13": 2.48, "C6–C13": 1.42, "C11–C13": 1.43, "C15–O19": 1.43}, "bader_charge_e": 0.19, "bader_charges_e": {"Zr1": 1.49, "C2": 0.04, "C6": -0.11, "C7": -0.16, "C9": -0.14, "C11": -0.17, "C13": -0.17, "C15": 0.48, "O19": -1.34}, "work_function_eV": {"clean": 4.95, "with_it": 4.0}, "d_band_centre_of_the_bonded_atoms_when_clean_eV": 1.3, "largest_move_of_a_slab_atom_Å": 0.23, "wavenumbers_cm-1": "72i 41 54 68 70 107 118 126 133 143 165 199 228 287 315 321 350 479 596 602 623 764 783 824 835 867 921 962 996 1014 1022 1036 1053 1122 1143 1221 1226 1341 1361 1372 1391 1409 1426 1433 1438 1444 1476 2891 2925 2955 2983 2994 3013 3109 3122 3133 3145", "structure_Å": "Zr1 0.00 0.00 0.99; C2 2.51 1.61 3.04; H3 3.30 1.44 2.30; H4 2.98 1.65 4.04; H5 2.07 2.60 2.84; C6 1.48 0.53 3.00; C7 1.70 -0.84 2.67; H8 2.65 -1.26 2.33; C9 0.50 -1.56 2.88; H10 0.36 -2.63 2.72; C11 -0.49 -0.64 3.32; H12 -1.53 -0.88 3.55; C13 0.12 0.65 3.39; H14 -0.38 1.58 3.67; C15 -3.47 1.48 2.77; H16 -4.17 0.64 2.58; H17 -3.01 1.35 3.76; H18 -4.04 2.43 2.75; O19 -2.43 1.50 1.79; Si(s) 0.30 -0.21 -1.97; Zr(s) 2.60 -1.75 -1.25; Zr(s) -2.36 -0.69 -1.17; Zr(s) -0.27 2.44 -1.15; Si(s) -0.10 -2.25 -0.41; Si(s) 2.04 0.94 -0.43; Si(s) -2.64 1.79 0.11"}}, "run_times": ["a search for a fragment's poses with the learned potential PET-MAD (73 atoms): 621 s on 16 vCPUs (Intel Xeon).", "a search for a step's saddles with the learned potential PET-MAD (73 atoms): 825 s on 16 vCPUs (Intel Xeon).", "rev-vdW-DF2 search for a saddle and its ends in our DFT code, with the learned potential PET-MAD choosing the steps (73 atoms): 842 s on 16 vCPUs (Intel Xeon).", "rev-vdW-DF2 relaxation of a slab in our DFT code (54 atoms): 18 s on 16 vCPUs (AMD EPYC).", "rev-vdW-DF2 single point on a slab in our DFT code, with a search for lower electronic states, 3 runs (54 to 73 atoms): 10 to 330 s each on 16 vCPUs (AMD EPYC, Intel Xeon).", "r²SCAN+rVV10 single point on a slab in our DFT code, with a search for lower electronic states, 2 runs (54 to 73 atoms): 155 to 227 s each on 16 vCPUs (Intel Xeon).", "optB88-vdW single point on a slab in our DFT code, with a search for lower electronic states, 2 runs (54 to 73 atoms): 25 to 75 s each on 16 vCPUs (AMD EPYC, Intel Xeon).", "RPBE single point on a slab in our DFT code, with a search for lower electronic states, 2 runs (54 to 73 atoms): 42 to 43 s each on 16 vCPUs (Intel Xeon).", "searches for saddles and their ends with a learned potential, and not DFT (73 atoms): 29 s on one shared H100.", "rev-vdW-DF2 force constants of an adsorbate by finite differences in our DFT code, 4 runs (73 atoms): 287 to 655 s each on 16 vCPUs (AMD EPYC, Intel Xeon)."]}